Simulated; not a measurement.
{"formula": "SrPd4Ag2", "space_group": "I4/mmm", "property": "plasma frequency and Fermi velocity", "method": {"name": "r²SCAN", "program": "The DFT code and BoltzTraP2 26.3.1", "known_error": "In our tests on 28 metals, its plasma frequencies missed the measured ones by 13% in the median and were mostly too high, most of all in the magnets Fe and FeSn, at 1.7 and 2.6 times the measured."}, "notes": ["BoltzTraP2 interpolated the bands from 405 irreducible k-points. The sums over the Fermi surface are at 300 K, without spin–orbit coupling. The plasma frequency is Drude's, unscreened. All electrons are taken to have one mean free path λ, which isn't calculated. Correlations that make electrons heavier are left out."], "values": {"plasma_frequency_eV": 3.89, "rms_fermi_velocity_1e5_m_per_s": 5.91, "resistivity_times_mean_free_path_1e-16_ohm_m2": 20.1, "lowest_plasma_frequency_eV": 3.66, "highest_plasma_frequency_eV": 4.32, "resistivity_times_mean_free_path_along_best_axis_1e-16_ohm_m2": 16.1, "resistivity_times_mean_free_path_along_worst_axis_1e-16_ohm_m2": 23.0}, "structure": {"cell": {"a": 6.916, "c": 5.367}, "sites": [["Sr", "2a", 0, 0, 0], ["Pd", "8h", 0.3031, 0.3031, 0], ["Ag", "4d", 0, 0.5, 0.25]], "relaxed_in": "r²SCAN", "starting_structure": "a calculated one from the Alexandria database"}, "ground_state": {"method": "r²SCAN", "program": "dft", "energy_above_hull_meV_per_atom": 66, "magnetic_order": "none"}, "notes_on_the_results": {"notes": ["The plasma frequency is 3.66 eV in the ab plane and 4.32 along c, with a root mean square of 3.89. On their own k-mesh, these sums have 0.30 states per eV and atom at the Fermi level.", "The resistivity times λ is 23.0 × 10⁻¹⁶ Ω m² in the ab plane and 16.1 along c, with a harmonic mean of 20.1."]}, "run_times": {"this_property": ["r²SCAN single point with band energies, 2 runs (7 atoms, 320 k-points): 17 s (bands at 75 k-points) and 24 s (bands at 150 k-points) on 4 vCPUs (AMD EPYC).", "r²SCAN single point with band energies, 3 runs (7 atoms, 320 k-points): from 12 s (bands at 320 k-points) to 15 s (bands at 405 k-points) on 16 vCPUs (AMD EPYC), summing to 40 s.", "BoltzTraP2, band interpolation and Boltzmann transport, 3 runs (7 atoms, 5 bands): from 10 s (75 irreducible k-points) to 11 s (405 irreducible k-points) on 4 vCPUs (AMD EPYC), summing to 31 s.", "Together these used 15 vCPU-minutes."]}}